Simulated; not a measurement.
{"material": "amorphous SiO₂/largely crystalline HfO₂ with an oxide layer of 75% Pb and 25% Sr", "family": "dipole layers between amorphous silica and largely crystalline hafnia", "design": {"dopant": "Pb", "codopant": "Sr", "share": 25}, "added_cations_1e14_per_cm2": {"Pb": 5.44, "Sr": 1.81}, "method": "Learned potentials made this structure. NEP89 quenched the two films, and PET-MAD relaxed them, and then, with every mass set to 25 u, melted the middle of the stack at 5000 K, held it at 3200 K for 4.5 ps, cooled it to 1400 K in 9 ps and then to 100 K, and relaxed it. r²SCAN at 500 eV (PAW, Γ point, dipole correction) then relaxed it for up to 12 steps, towards 0.12 eV/Å. Atoms tagged 0 stayed where the potentials put them, and those tagged 2 moved as one body. The undoped stacks' and crystalline oxides' values were calculated beforehand in the DFT code, with the same PAW files. A threshold shift is the vacuum step of a blank, which is the same stack with a layer of HfO₂, less this stack's.", "check_against_measurements": "This method missed its check: for six elements, differences between mean shifts were 0.32 V off, where 0.25 was allowed and predicting no change gives 0.44. That supports a large change's direction, and not its size. The other quantities are unchecked. No measured shift was compared for Pb. Measured with Sr alone, in other stacks: the most negative of five caps of unknown dose (Kirsch et al., Applied Physics Letters, 2008), whose shifts were 0.25 to 0.6 V in size (Sivasubramani et al., VLSI Symposium 2007).", "limits": "There is no silicon channel, gate metal or fixed charge, and the layer was put at the interface by hand. The potentials have no explicit long-range electrostatics. PET-MAD's energies favour large dipoles more than r²SCAN's do, so it probably exaggerates differences between layers. The slab's free faces can set its gap. The melt's height is fixed by an assumed volume for each oxide, which the added thickness mostly repeats.", "note": "This is one small glass. Its step scatters from glass to glass by 0.6 to 1.2 V, depending on the layer, so only the mean of many is a prediction. A state's shares are as the DFT code divides it among the atoms, and another division would give other shares.", "zero_of_the_shifts": "The blank only adds HfO₂ to HfO₂, which should shift nothing, yet its vacuum step lies 0.26 ± 0.05 V from that of the stack with no layer, for an unknown cause. So the zero of these shifts is unsure by about that much, and those from the blank were mostly more negative than the measured ones.", "threshold_shift_of_all_cells_V": {"mean": -1.01, "standard_error": 0.082, "cells": 128, "mean_from_the_stack_with_no_layer": -0.745}, "r2SCAN": {"vacuum_step_hafnia_less_silica_eV": -0.556, "slab_gap_eV": 2.449, "highest_filled_state_shares": {"Si": 0.04, "O": 0.95, "Hf": 0.0, "Pb": 0.0, "Sr": 0.01}, "lowest_empty_state_shares": {"Si": 0.02, "O": 0.38, "Hf": 0.02, "Pb": 0.54, "Sr": 0.04}, "threshold_shift_V": -0.917, "largest_force_left_eV_per_angstrom": 0.328, "dopants": {"Pb": {"effective_coordination_number": 3.84, "oxygen_bond_angstrom": 2.387, "share_of_its_oxygens_on_Si": 0.4, "share_of_its_oxygens_on_Hf": 0.7}, "Sr": {"effective_coordination_number": 5.12, "oxygen_bond_angstrom": 2.573, "share_of_its_oxygens_on_Si": 0.82, "share_of_its_oxygens_on_Hf": 0.36}}, "Si_O_Si_bridges": 43, "oxygens_on_one_Si": 11, "O_O_bonds": 0}, "structure_from_the_learned_potentials": {"cell_angstrom": [10.5, 10.5, 30.0], "elements": "Si Si O O O O O Si O O Si O O O Si O O O Si O O Si Si O O O O Si O O O O Si O Si O Si O Si O O O O O Si O Si Si Si O O Si Si O O O O O O Si O O O O O Si O Si Si O Si O O O O Hf O Hf Hf Hf O O O O O O Hf Hf Hf O O O Hf Hf Hf O O O O O Hf O O O O Hf Hf O O Hf O Hf O O O Hf Hf O O O Hf Hf O O Hf O Hf Hf O Hf O Hf O O O O O O O O O O O O Pb Pb Pb O O Sr O O Sr Pb O O Pb O O Pb", "tags": "0001110101000000110010010001101100011110110111111000000001011011000101102221221221121121121221121121222211112222121212121211112221221111111122221111111111111111", "positions_angstrom": [[7.484, 8.54, 6.445], [7.099, 0.85, 6.433], [1.597, 6.34, 6.102], [4.359, 6.448, 11.003], [5.408, 4.496, 12.34], [7.431, 2.024, 11.666], [4.735, 9.194, 9.111], [1.985, 9.053, 11.95], [6.748, 2.186, 5.567], [10.305, 0.829, 11.659], [2.865, 2.581, 6.57], [6.34, 3.605, 7.678], [8.898, 7.745, 6.492], [1.711, 3.65, 6.133], [1.023, 4.974, 6.744], [5.766, 0.5, 7.333], [2.871, 4.944, 12.575], [6.998, 6.723, 11.7], [5.43, 6.338, 6.208], [4.28, 2.982, 5.93], [5.596, 0.303, 12.304], [6.027, 9.98, 8.584], [9.657, 0.68, 8.264], [9.703, 5.563, 10.342], [5.428, 6.012, 7.824], [2.886, 7.628, 8.059], [1.308, 4.886, 8.346], [3.958, 3.804, 12.055], [1.712, 6.225, 10.498], [9.919, 5.189, 6.552], [6.725, 0.1, 9.884], [0.234, 5.647, 17.954], [6.574, 5.019, 8.46], [10.076, 2.051, 9.058], [5.82, 3.424, 6.137], [1.767, 1.82, 10.364], [7.017, 0.502, 11.408], [3.81, 2.31, 12.739], [2.858, 6.3, 11.604], [6.456, 7.503, 5.779], [4.132, 1.147, 10.36], [1.718, 5.515, 15.806], [7.07, 8.876, 7.993], [2.534, 7.582, 12.598], [5.832, 5.761, 11.304], [6.39, 4.852, 10.031], [1.317, 4.69, 17.172], [4.096, 0.832, 11.961], [9.62, 10.264, 12.753], [3.097, 2.569, 8.169], [2.08, 8.963, 5.973], [1.762, 10.338, 6.804], [2.645, 7.499, 6.455], [8.332, 1.097, 7.453], [2.472, 10.2, 8.247], [7.482, 9.965, 5.633], [10.321, 6.966, 8.503], [2.434, 8.832, 10.413], [4.007, 6.961, 5.765], [0.537, 5.804, 9.474], [2.916, 10.32, 12.483], [2.395, 1.121, 6.049], [9.46, 9.995, 9.284], [3.67, 3.662, 10.468], [0.201, 0.15, 7.133], [9.241, 6.435, 7.382], [7.943, 5.784, 8.073], [0.18, 2.0, 10.622], [3.154, 8.936, 8.981], [0.411, 9.117, 12.238], [3.138, 2.299, 9.731], [5.884, 4.93, 5.481], [5.606, 4.285, 22.503], [5.609, 7.785, 22.496], [8.134, 0.792, 22.697], [8.38, 9.074, 19.051], [8.131, 7.79, 22.694], [4.35, 0.785, 24.08], [5.952, 0.822, 20.314], [9.6, 4.288, 24.092], [2.88, 7.782, 22.687], [1.888, 8.65, 15.328], [6.918, 6.052, 20.907], [0.359, 0.798, 22.499], [0.734, 3.254, 16.659], [9.171, 3.303, 18.647], [4.351, 4.283, 24.086], [2.921, 4.33, 20.148], [1.976, 9.967, 16.806], [5.64, 2.537, 24.46], [3.6, 7.978, 19.793], [0.356, 4.285, 22.509], [9.6, 7.788, 24.081], [7.776, 3.62, 17.22], [8.834, 10.382, 15.634], [3.2, 2.531, 24.515], [1.592, 0.961, 18.43], [6.026, 2.764, 16.501], [0.392, 9.54, 24.443], [6.966, 2.515, 20.844], [1.768, 9.536, 22.976], [0.358, 7.784, 22.498], [2.884, 0.788, 22.69], [3.201, 9.533, 24.501], [8.585, 8.885, 17.014], [10.213, 1.754, 17.892], [6.031, 4.266, 20.346], [9.348, 0.291, 18.918], [8.45, 6.043, 24.514], [9.603, 0.789, 24.084], [5.611, 0.795, 22.501], [1.764, 2.535, 22.989], [3.784, 0.248, 16.503], [5.639, 9.536, 24.448], [4.465, 2.998, 20.034], [7.016, 6.038, 22.985], [1.573, 7.88, 19.882], [8.131, 4.288, 22.706], [1.52, 8.49, 18.015], [3.201, 6.038, 24.512], [5.408, 7.523, 20.382], [7.018, 9.54, 22.984], [4.476, 5.635, 20.316], [0.328, 0.476, 16.161], [5.642, 0.878, 16.738], [1.839, 2.69, 20.822], [4.349, 7.783, 24.075], [1.764, 6.032, 22.988], [8.453, 9.539, 24.512], [2.349, 0.843, 20.231], [0.39, 6.04, 24.46], [7.016, 2.539, 22.991], [6.842, 9.512, 20.747], [9.385, 9.271, 14.12], [6.639, 7.781, 18.776], [6.567, 4.678, 18.456], [4.143, 0.26, 19.921], [9.238, 1.134, 13.852], [1.604, 9.614, 20.854], [6.818, 0.229, 15.282], [8.452, 2.538, 24.519], [5.64, 6.037, 24.452], [0.392, 2.535, 24.462], [2.88, 4.284, 22.703], [9.694, 5.411, 20.104], [10.137, 7.094, 16.23], [3.168, 7.006, 14.99], [1.643, 5.954, 20.703], [8.129, 5.294, 16.254], [8.662, 8.113, 10.302], [8.141, 9.951, 11.984], [6.538, 0.47, 18.427], [0.737, 2.404, 14.326], [7.177, 2.259, 13.944], [2.518, 4.435, 18.24], [9.81, 7.849, 19.626], [8.681, 4.392, 11.807], [8.693, 1.888, 16.461], [0.058, 3.318, 11.562], [6.306, 6.475, 17.027]]}, "structure_after_r2SCAN": {"cell_angstrom": [10.5, 10.5, 30.0], "elements": "Si Si O O O O O Si O O Si O O O Si O O O Si O O Si Si O O O O Si O O O O Si O Si O Si O Si O O O O O Si O Si Si Si O O Si Si O O O O O O Si O O O O O Si O Si Si O Si O O O O Hf O Hf Hf Hf O O O O O O Hf Hf Hf O O O Hf Hf Hf O O O O O Hf O O O O Hf Hf O O Hf O Hf O O O Hf Hf O O O Hf Hf O O Hf O Hf Hf O Hf O Hf O O O O O O O O O O O O Pb Pb Pb O O Sr O O Sr Pb O O Pb O O Pb", "tags": "0001110101000000110010010001101100011110110111111000000001011011000101102221221221121121121221121121222211112222121212121211112221221111111122221111111111111111", "positions_angstrom": [[7.484, 8.54, 6.445], [7.099, 0.85, 6.433], [1.597, 6.34, 6.102], [4.33, 6.443, 10.958], [5.437, 4.573, 12.348], [7.59, 2.068, 11.472], [4.735, 9.194, 9.111], [2.077, 9.069, 11.963], [6.748, 2.186, 5.567], [10.424, 0.779, 11.546], [2.865, 2.581, 6.57], [6.34, 3.605, 7.678], [8.898, 7.745, 6.492], [1.711, 3.65, 6.133], [1.023, 4.974, 6.744], [5.766, 0.5, 7.333], [2.856, 4.89, 12.502], [6.94, 6.837, 11.678], [5.43, 6.338, 6.208], [4.28, 2.982, 5.93], [5.725, 0.394, 12.287], [6.027, 9.98, 8.584], [9.657, 0.68, 8.264], [9.682, 5.51, 10.287], [5.428, 6.012, 7.824], [2.886, 7.628, 8.059], [1.308, 4.886, 8.346], [4.028, 3.825, 12.02], [1.662, 6.24, 10.529], [9.919, 5.189, 6.552], [6.763, 0.026, 9.899], [0.846, 6.235, 17.575], [6.574, 5.019, 8.46], [10.076, 2.051, 9.058], [5.82, 3.424, 6.137], [1.81, 1.987, 10.386], [7.143, 0.547, 11.374], [3.891, 2.331, 12.688], [2.845, 6.29, 11.6], [6.456, 7.503, 5.779], [4.168, 1.145, 10.321], [2.509, 6.112, 15.563], [7.07, 8.876, 7.993], [2.606, 7.586, 12.598], [5.82, 5.823, 11.289], [6.413, 4.896, 10.038], [2.004, 5.304, 16.878], [4.211, 0.857, 11.929], [9.757, 10.35, 12.768], [3.097, 2.569, 8.169], [2.08, 8.963, 5.973], [1.762, 10.338, 6.804], [2.645, 7.499, 6.455], [8.332, 1.097, 7.453], [2.472, 10.2, 8.247], [7.482, 9.965, 5.633], [10.321, 6.966, 8.503], [2.438, 8.816, 10.406], [4.007, 6.961, 5.765], [0.527, 5.798, 9.468], [3.074, 10.302, 12.422], [2.395, 1.121, 6.049], [9.449, 9.984, 9.262], [3.824, 3.676, 10.419], [0.201, 0.15, 7.133], [9.241, 6.435, 7.382], [7.943, 5.784, 8.073], [0.209, 2.03, 10.604], [3.154, 8.936, 8.981], [0.518, 9.146, 12.309], [3.201, 2.334, 9.729], [5.884, 4.93, 5.481], [6.34, 5.203, 22.226], [6.342, 8.703, 22.22], [8.867, 1.71, 22.421], [8.943, 9.674, 18.82], [8.864, 8.708, 22.418], [5.083, 1.703, 23.804], [6.605, 1.809, 20.1], [10.333, 5.206, 23.816], [3.613, 8.7, 22.411], [2.569, 9.175, 15.112], [7.639, 6.981, 20.617], [1.092, 1.716, 22.222], [1.416, 3.872, 16.317], [9.757, 3.85, 18.272], [5.084, 5.201, 23.809], [3.666, 5.167, 19.886], [2.515, 10.55, 16.501], [6.373, 3.455, 24.184], [4.217, 8.882, 19.619], [1.089, 5.203, 22.233], [10.333, 8.706, 23.804], [8.356, 4.305, 16.864], [9.339, 10.834, 15.7], [3.934, 3.449, 24.238], [2.055, 1.654, 18.183], [6.592, 3.409, 16.212], [1.125, 10.458, 24.167], [7.72, 3.451, 20.587], [2.501, 10.454, 22.699], [1.091, 8.702, 22.222], [3.617, 1.706, 22.413], [3.934, 10.451, 24.225], [9.093, 8.974, 16.81], [10.83, 2.46, 17.406], [6.816, 5.199, 20.021], [9.795, 0.707, 17.848], [9.183, 6.961, 24.237], [10.336, 1.707, 23.807], [6.344, 1.713, 22.224], [2.497, 3.453, 22.712], [4.292, 0.88, 16.364], [6.373, 10.454, 24.171], [5.255, 3.87, 19.815], [7.749, 6.956, 22.709], [2.202, 8.74, 19.719], [8.865, 5.206, 22.43], [2.116, 9.204, 17.845], [3.935, 6.956, 24.235], [6.015, 8.398, 20.14], [7.752, 10.458, 22.708], [5.198, 6.51, 19.977], [0.909, 1.039, 15.736], [6.07, 1.615, 16.823], [2.588, 3.547, 20.55], [5.082, 8.701, 23.799], [2.497, 6.95, 22.712], [9.186, 10.457, 24.236], [3.032, 1.714, 19.881], [1.124, 6.958, 24.183], [7.749, 3.457, 22.714], [7.57, 10.441, 20.477], [9.597, 9.487, 14.229], [7.13, 8.712, 18.502], [7.377, 5.537, 18.131], [4.84, 1.248, 19.382], [9.447, 1.275, 13.737], [2.308, 10.532, 20.593], [7.284, 0.642, 15.588], [9.185, 3.456, 24.243], [6.373, 6.955, 24.176], [1.125, 3.453, 24.186], [3.614, 5.202, 22.426], [10.456, 6.124, 19.76], [10.659, 7.465, 15.618], [3.895, 7.568, 14.745], [2.352, 6.777, 20.405], [8.823, 5.85, 15.759], [8.647, 8.143, 10.324], [8.246, 10.007, 12.035], [7.321, 1.524, 18.3], [0.858, 2.885, 13.981], [7.395, 2.372, 13.923], [3.147, 5.041, 18.009], [10.424, 8.589, 19.484], [8.61, 4.365, 11.73], [9.345, 2.67, 15.901], [0.023, 3.312, 11.59], [7.24, 7.487, 16.568]]}, "run_times": ["melt and quench of 2 cells with the learned potential PET-MAD, 64 runs (160 atoms): 2,044 to 4,398 s each on 4 vCPUs (AMD EPYC, Intel Xeon).", "r²SCAN relaxation, 128 runs (160 atoms): 132 to 1,260 s each on 16 vCPUs (AMD EPYC, Intel Xeon).", "HSE06 single point, 4 runs (160 atoms): 402 to 963 s each on 16 vCPUs (AMD EPYC, Intel Xeon)."]}